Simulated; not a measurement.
{"formula": "SrSi7N10", "space_group": "Pc", "property": "point defect", "of": {"defect": "Sr vacancy"}, "method": {"name": "r²SCAN supercell at one k-point, searched from several starting structures in PBEsol, corrected for its size, and set against HSE06's band edges", "program": "VASP 6.6.1, with our DFT code for the band edges and the permittivity, and pydefect 0.10.1 for the correction", "known_error": "This sort of defect wasn't checked systematically, but donors' levels deeper than 0.1 eV were 0.4 eV from measured ones on average, and anion vacancies' 0.6 eV, and localised holes were up to 0.8 eV too deep; formation energies were 0.5 eV off for Schottky and Frenkel pairs, nearly all in halides, and a like calculation of neutral oxygen vacancies was 0.8 eV off."}, "notes": ["Charges from +4 to −2 were calculated, in a supercell of 72 atoms whose images lie 9.6 Å apart. There, at one mean-value k-point, away from Γ, VASP relaxed 44 defect structures with PBEsol, and then, with r²SCAN, the best at each charge that the defect held. A relaxation stops, often at its first step in the second functional, once it is predicted to gain under 4 meV more in the first or 8 meV in the second, and that gain is counted. One that runs out of steps may have up to 50 meV left. The size correction (after Kumagai and Oba) uses a static permittivity of 9 to 25 by axis.", "At a charge of 0 or above, the vacancy's holes can bond the anions around it in many ways. So further starting structures brought those anions together, or moved one towards the empty site. The most promising new structures, if any, were also relaxed in r²SCAN, and count where it finds them clearly lower. A still lower one isn't ruled out.", "The remaining notes are on the crystal's structure and ground state.", "The gap in r²SCAN is typically 20 to 30% too narrow, by our tests."], "caution": "Some of these results are doubtful; see the notes after them.", "structure": {"cell": {"a": 6.835, "b": 6.729, "c": 9.61, "beta": 106.11}, "sites": [["Sr", "2a", 0.005, 0.0507, 0.0054], ["Si", "2a", 0.1015, 0.3761, 0.3556], ["Si", "2a", 0.2852, 0.3654, 0.6721], ["Si", "2a", 0.4121, 0.0258, 0.3372], ["Si", "2a", 0.467, 0.3708, 0.9773], ["Si", "2a", 0.5972, 0.0267, 0.649], ["Si", "2a", 0.6548, 0.3805, 0.2811], ["Si", "2a", 0.8419, 0.395, 0.5913], ["N", "2a", 0.0635, 0.3821, 0.532], ["N", "2a", 0.2037, 0.156, 0.3335], ["N", "2a", 0.2471, 0.416, 0.8405], ["N", "2a", 0.3827, 0.1317, 0.6879], ["N", "2a", 0.4524, 0.4619, 0.1411], ["N", "2a", 0.5043, 0.1175, 0.9931], ["N", "2a", 0.6319, 0.1298, 0.3006], ["N", "2a", 0.6644, 0.4986, 0.4406], ["N", "2a", 0.7952, 0.1659, 0.6437], ["N", "2a", 0.872, 0.422, 0.2263]], "relaxed_in": "r²SCAN", "starting_structure": "a calculated one from the Materials Project"}, "values": {"host_band_gap_eV": 5.32, "stable_charges": null, "transition_levels": [{"charges": "0/-1", "above_valence_band_eV": null, "below_conduction_band_eV": null}, {"charges": "-1/-2", "above_valence_band_eV": 1.72, "below_conduction_band_eV": 3.6, "kind": "hole localised at the defect"}], "formation_energy_with_fermi_level_at_valence_band_top_eV": {"+1": 5.7, "0": null, "-1": 6.16, "-2": 7.88}, "formation_energy_with_fermi_level_in_mid_gap_eV": 2.55, "growth_for_these_energies": {"favours_the_defect": "most", "chemical_potentials_from_elements_at_0_K_eV": {"Sr": -2.27}, "in_equilibrium_with": ["the phases into which the crystal would decompose, in its place", "N₂ gas at 1000 K and 1 bar", "solid Si₃N₄ from the Materials Project", "solid Sr₂Si₅N₈ from the Materials Project"]}, "opposite_growth": {"chemical_potentials_from_elements_at_0_K_eV": {"Sr": -1.52}, "in_equilibrium_with": ["the phases into which the crystal would decompose, in its place", "solid Si₃N₄ from the Materials Project", "solid SrSi₆N₈ from the Materials Project"], "adds_to_formation_energy_eV": 0.75}, "unpaired_electrons": {"-1": 1, "-2": 0}, "capture_of_a_carrier": {"charge_before": -1, "captures": "electron", "zero_phonon_line_eV": 3.6, "relaxation_energy_eV": 0.88, "mean_phonon_energy_meV": 92, "huang_rhys_factor": null, "classical_barrier_to_nonradiative_capture_eV": 2.1, "emission_peak_if_radiative_eV": 2.72, "emission_width_at_300_K_eV": 0.69}}, "ground_state": {"method": "r²SCAN", "program": "our DFT code", "energy_above_hull_meV_per_atom": 16, "magnetic_order": "none"}, "notes_on_the_results": {"notes": ["Aligned by the mean electrostatic potential, HSE06's valence-band top lies 0.64 eV below r²SCAN's, and its conduction-band bottom 0.11 eV above r²SCAN's, whose gap is 4.57 eV with the supercell's settings. Unless it is said below, a deep level stays put while those edges move, so its depth changes by that edge's shift.", "The level (0/−1) isn't given: a further hole may well be held like the one before it, but this method can't show how deeply. At the level (−1/−2) the hole is localised on a single N (one with 2 Si neighbours). Its energy is taken from the orbital that it empties, in the distorted cell with that orbital filled, since r²SCAN would spread it out, and moves with the valence-band top from r²SCAN to HSE06.", "At a charge of −2, its 6 nearest N (at first 2.65 to 3.15 Å away) move about 0.15 Å outwards. At a charge of +1, with one unpaired electron and 84% of the atoms' spin on two N, one N atom nearby moves 1.1 Å, and then has 1 N at 1.40 Å, while one other N atom moves 1.0 Å. At a charge of −1 the defect has the localised hole. 76% of its orbital is on one N, with 6% on another N nearby. The first N's 2 bonds to Si, of 1.64 Å, lengthen by 0.07 Å. Farther out, one Sr at 3.47 Å moves most, by 0.23 Å outwards.", "These energies put the crystal 16 meV per atom above its competing phases of other formulas, which is within the functional's error, so it is taken as level with them, which narrows the chemical potentials' range or fixes them.", "At a charge of −1 the defect can capture an electron from the conduction-band bottom, which frees 3.60 eV. The atoms then move, by 2.8 amu^½ Å in mass-weighted distance, and give 0.88 eV to phonons, so the emission peaks at 2.72 eV. Of that relaxation, 0.30 eV is the correction for the cell's size, mostly for the ions' polarisation beyond it. The motion and its forces are only those within the cell. By the forces that set off that motion, the phonons' mean energy is 92 meV, and so the Huang–Rhys factor is 9.6. That makes the band 0.67 eV wide at half its height in the cold, and 0.69 eV at 300 K. The two states' parabolas cross 2.1 eV up, which is the classical barrier to capture without light. Any error in HSE06's gap passes into these energies. Stiff modes rule the phonons' mean energy, and far softer ones the atoms' motion, so that Huang–Rhys factor can't be trusted. The electron is taken from its band's edge, though by this method it first traps itself in this crystal, by perhaps 0.70 eV, which would lower the zero-phonon line by as much. In our tests in GaN, this method's emission peaks were 0.15 to 0.9 eV too low.", "These further numbers aren't settled. States at a charge of +2 and 0 aren't counted, since this method can't put a further, loosely held hole on the same footing as the trapped first one. If they are counted, then by r²SCAN's own states, at +4, +3, +2, +1, 0, −1 and −2, without the trapped one, the metastable (0/−1) lies 0.21 eV above the valence-band top, (+2/+1) lies 0.21 eV above the valence-band top and (+1/−1) lies 0.39 eV above the valence-band top. A carrier in a wide orbital is counted from its band edge there, and moves with it from r²SCAN to HSE06. The energy of so spread a hole depends on the cell. At its one k-point, the perfect crystal's highest filled level lies 0.10 eV below the valence-band top.", "By this method a hole also traps itself in the perfect crystal, by 0.60 eV, so no more than the rest of its depth binds it to the defect. Whether a charge more positive than 0 is stable isn't known, since that turns on an energy that this method can't give.", "These numbers aren't settled, and are only for information. The charges that came out stable are +1, −1 and −2. With the Fermi level at the valence-band top, the formation energy came out at 5.99 eV or less at a charge of 0. A bound isn't a run's energy, but that of the next charge with a weakly bound carrier added. Counted from the valence-band top, the runs put the level (+1/−1) at 0.23 eV.", "N₂ is taken as no richer than at 1000 K and 1 bar, and all else is at 0 K. With the Fermi level less than 1.38 eV below the conduction-band bottom its energy is below zero, so it would form until it had pushed the Fermi level back.", "Only the nearest neighbours are listed, so longer bonds may be left out. HSE06 often makes so wide a gap too narrow, by a few tenths of an eV or, in the widest, by over 2 eV, so levels may lie further from one edge or both than is given, and one just inside the true gap may be missed. The edges' error also passes into the formation energies of charged states, and of those with a shallow or localised carrier."]}, "run_times": {"this_property": ["Our DFT code, r²SCAN single point (36 atoms, 24 k-points): 22 s on 4 vCPUs (AMD EPYC).", "Our DFT code, HSE06 single point with band energies (36 atoms, 12 k-points, bands at 1 k-point): 1.8 min on 16 vCPUs (AMD EPYC).", "Our DFT code, r²SCAN single point with band energies (36 atoms, 48 k-points, bands at 4 k-points): 13 s on 16 vCPUs (AMD EPYC).", "Our DFT code, r²SCAN DFPT Γ-point phonons, permittivity and Born charges with their ground state (36 atoms, 24 k-points, further k-points of its own for the field's response): 1.7 min on 16 vCPUs (AMD EPYC).", "pydefect, finite-size charge corrections, 39 runs: 2 to 7 s each on 4 vCPUs (AMD EPYC), summing to 1.8 min.", "Its runs, timed or not, include those on the perfect crystal, and any on an element, but not those behind its hull of competing phases."]}}